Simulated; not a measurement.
{"formula": "AgGa5Al4", "space_group": "C2/m", "property": "electric field gradients and quadrupole couplings", "method": {"name": "r²SCAN", "program": "dft", "known_error": "In our tests on 74 crystals, 83 quadrupole couplings of various elements lay typically 10% from the measured ones, and within 25% four times in five, though small ones can be far off."}, "notes": ["The gradients are for atoms at rest. Vzz is the tensor's principal value of largest size. A coupling is the size of eQVzz/h, for the isotope's tabulated quadrupole moment Q (Stone, IAEA, INDC(NDS)-0833, 2021). A site's number counts its element's sites in the structure's order."], "caution": "Some of these results are doubtful; see the notes after them.", "structure": {"cell": {"a": 13.573, "b": 3.826, "c": 7.948, "beta": 118.2}, "sites": [["Ag", "2a", 0, 0, 0], ["Ga", "2c", 0, 0, 0.5], ["Ga", "4i", 0.3231, 0, 0.8098], ["Ga", "4i", 0.3317, 0, 0.3708], ["Al", "4i", 0.1621, 0, 0.9028], ["Al", "4i", 0.4914, 0, 0.7367]], "relaxed_in": "r²SCAN", "starting_structure": "a calculated one from the Alexandria database"}, "values": {"sites": {"Ag": {"Vzz_1e21_V_per_m2": -4.31, "asymmetry": 0.04}, "Ga1": {"Vzz_1e21_V_per_m2": -1.87, "asymmetry": 0.81, "isotope": "69Ga", "quadrupole_coupling_size_MHz": 7.75, "highest_NQR_line_MHz": 4.28}, "Ga2": {"Vzz_1e21_V_per_m2": -5.77, "asymmetry": 0.31, "isotope": "69Ga", "quadrupole_coupling_size_MHz": 23.9, "highest_NQR_line_MHz": 12.1}, "Ga3": {"Vzz_1e21_V_per_m2": -3.63, "asymmetry": 0.79, "isotope": "69Ga", "quadrupole_coupling_size_MHz": 15.0, "highest_NQR_line_MHz": 8.24}, "Al1": {"Vzz_1e21_V_per_m2": -1.64, "asymmetry": 0.76, "Vzz_axis": "along a", "isotope": "27Al", "quadrupole_coupling_size_MHz": 5.83, "highest_NQR_line_MHz": 1.6}, "Al2": {"Vzz_1e21_V_per_m2": -0.7, "asymmetry": 0.42, "Vzz_axis": "towards a neighbouring Ga", "isotope": "27Al", "quadrupole_coupling_size_MHz": 2.49, "highest_NQR_line_MHz": 0.725}}}, "ground_state": {"method": "r²SCAN", "program": "dft", "energy_above_hull_meV_per_atom": 120, "magnetic_order": "none"}, "notes_on_the_results": {"notes": ["By Löwdin's projections, Al1's p orbital along the axis of Vzz holds 0.75 electrons, and the two across it 0.63 each on average; Al2's p orbital along the axis of Vzz holds 0.71 electrons, and the two across it 0.67 each on average. These counts move charge from anions to cations, so they compare only between sites with like neighbours, and to about 0.03 electron. In our tests an imbalance of under 0.2 electron followed the gradient poorly.", "At Ag, Ga1, Ga2 and Ga3, a coarser mesh of k-points may change the gradient by up to a quarter, or by 0.04 × 10²¹ V/m² where it is small.", "Where the asymmetry is near 1, Vzz's sign and axis say little.", "The remaining notes are on the crystal's structure and ground state.", "The crystal's relaxation began in space group P-1 with 10 atoms in the primitive cell, and ended within 0.03 Å of the higher symmetry of space group C2/m."]}, "run_times": {"this_property": ["r²SCAN single point with electric field gradients, 2 runs (10 atoms): 24 s (1,008 k-points) and 41 s (2,376 k-points) on 16 vCPUs (AMD EPYC).", "r²SCAN single point (10 atoms, 560 k-points): 18 s on 16 vCPUs (AMD EPYC).", "Together these used 22 vCPU-minutes."]}}